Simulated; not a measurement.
{"formula": "Ba3Cr2PuO9", "space_group": "P-3m1", "property": "effective masses", "method": {"name": "r²SCAN+U without spin–orbit coupling or phonons, as the bare bands' conductivity masses, averaged over each edge's carriers at 300 K", "program": "The DFT code and BoltzTraP2 26.3.1"}, "notes": ["A carrier's mass is the harmonic mean over directions.", "The distance to the next band is the least at one k-point, among the states within 0.1 eV of the edge.", "The masses are averaged over magnetic domains.", "The moments are held in their order, which a real crystal may have lost at 300 K. Another order, even of nearly the same energy, can halve or double a heavy mass.", "These masses can depend strongly on the U, and with the same U two codes differed by a quarter in one of our tests. Real carriers in such a crystal may hop as small polarons, which are left out.", "In reality an actinide's 5f bands are much changed by spin–orbit coupling and by correlation, which are left out, so the figures for any edge that is made of them are only a rough guide.", "The remaining notes are on the crystal's structure and ground state.", "In our tests on oxides, the gap in r²SCAN with a U missed measured ones by 0.5 eV on average, and was about as often too wide as too narrow.", "r²SCAN+U can choose the wrong magnetic order, or give one to a crystal that really has none."], "caution": "Some of these results are doubtful; see the notes after them.", "values": {"electron_mass_mₑ": 18, "electron_masses_by_direction_mₑ": {"in the ab plane": 20, "along c": 15}, "electron_density_of_states_mass_mₑ": 8.1, "effective_density_of_conduction_states_at_300_K_per_cm3": 5.8e+20, "distance_to_the_next_conduction_band_of_its_spin_eV": 0.01, "hole_mass_mₑ": 4.2, "hole_masses_by_direction_mₑ": {"in the ab plane": 3.7, "along c": 5.6}, "hole_density_of_states_mass_mₑ": 3.6, "effective_density_of_valence_states_at_300_K_per_cm3": 1.7e+20, "distance_to_the_next_valence_band_of_its_spin_eV": 0.0}, "structure": {"cell": {"a": 5.746, "c": 7.091}, "sites": [["Ba", "1a", 0, 0, 0], ["Ba", "2d", "1/3", "2/3", 0.313], ["Cr", "2d", "1/3", "2/3", 0.8476], ["Pu", "1b", 0, 0, 0.5], ["O", "3e", 0.5, 0, 0], ["O", "6i", 0.1685, 0.8315, 0.6685]], "relaxed_in": "r²SCAN+U (U = 1 eV on Cr)", "starting_structure": "a calculated one from the Alexandria database"}, "ground_state": {"method": "r²SCAN+U", "program": "dft", "energy_above_hull_meV_per_atom": 44, "magnetic_order": "antiferromagnetic"}, "notes_on_the_results": {"notes": ["The gap of these bands, 0.92 eV, is well under HSE06's, 2.28, but HSE06 can overstate the gaps of such compounds, so either may be the nearer.", "The magnetic cell is twice as large as the crystal's primitive cell. That folds the bands, so the next band can be the same one, brought from another wavevector.", "The remaining notes are on the crystal's structure and ground state.", "In its magnetic order, a distortion strains the crystal by up to 0.3%, which is averaged out in the structure that is given.", "The ground state leaves out spin–orbit coupling, which may narrow its gap, as it does those of UO₃'s forms by 0.4 to 1.0 eV (Wei et al., 2025), and KPaO₃'s by 0.7 eV in our test."], "on_the_method": {"known_error": "We have no test on magnets or on bands as narrow as its electrons' and holes', whose masses depend strongly on the functional and the U, and whose real carriers often hop as small polarons."}}, "run_times": {"this_property": ["r²SCAN+U single point with band energies, 7 runs (30 atoms, 96 k-points, spin-polarised): from 68 s (bands at 13 k-points) to 15 min (bands at 39 k-points) on 16 vCPUs, summing to 36 min.", "BoltzTraP2, band interpolation and Boltzmann transport (30 atoms, 20 bands, 212 irreducible k-points): 7 s on 4 vCPUs (AMD EPYC).", "Together these used 9.7 vCPU-hours."]}}